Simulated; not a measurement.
{"subject": "Segregation of O as an interstitial to the coincidence interface of Si-terminated CoSi2(111) with Ti(0001)", "series": ["Guests as interstitials at the coincidence interface of Si-terminated CoSi2(111) with Ti(0001), in which the guest changes", "O as an interstitial at the interfaces of CoSi2 (fluorite), in which the other material or the faces that meet changes"], "method": "Plane-wave PAW r²SCAN, at a cutoff of 540 eV, with no spin–orbit coupling, zero-point energy or entropy. The periodic cell has 153 sites and one guest for every 0.86 nm² of the interface, 9.9 Å from its images. Its size is fixed, and its second interface, whose atoms are held, is 15.2 Å away across the CoSi2. The learned potential PET-MAD proposed forms at the interface from 66 starts. r²SCAN relaxed 4 of those forms, mostly the likeliest to be lowest. The perfect crystal, in a cell of 96 sites, was searched likewise. Throughout, the perfect crystal included, the guest is an added atom. It may prefer another sort of site, which isn't compared here. A guest beside a vacancy wasn't tried, and a large one may lie lower there. Nor was it tried on the sites of the Ti or inside that, where it may lie lower. Relaxations ran to 0.015 eV/Å, looser than the program's default, on 4 k-points with a Gaussian smearing of 0.25 eV. Each energy is a single point on 30 k-points, at a smearing of 0.15 eV, with a search for lower electronic states, extrapolated to no smearing. In those the program solves a few k-points and interpolates to the rest, which isn't its default, and the search's trials take a coarser mesh. The other cells' meshes are about as dense. The other methods are such single points on r²SCAN's lowest structures, scaled to their own volume of CoSi2: PBEsol (510 eV, lengths × 0.9993) and RPBE (510 eV, lengths × 1.0144). Neighbours are an element's atoms up to 1.25 times as far as its nearest. A Bader charge is left out where the program warned that the basins are ill-defined. A segregation energy is a form's energy less that of the guest's lowest form in the perfect crystal, so a negative one means that the interface binds it. Whether the guest would dissolve or precipitate isn't tested.", "known_errors": "In our tests on 6 cases at interfaces, twice the area moved the lowest segregation energy by 0.04 eV on average (8% of the mean size, and at most 0.11 eV), and the change in the work of separation by 0.07 eV on average (8% of the mean size, and at most 0.18 eV). Harder searches on other potentials found a form over 0.05 eV lower, in the bulk or at the interface, in none of 20 random cases, and on the faces in 4 of 20. None of those tests had a compound wire or SiO2. An added guest in a conducting compound has many forms. ", "lab_check": "Too few measurements could be compared to pass or fail our segregation energies at interfaces. Against the only one, a loosely measured enthalpy at Al's interface with Al₂O₃, r²SCAN bound the guest too weakly, by 57% of the measured size.", "clean_interface": {"method": "r²SCAN", "surface_cells_of_wire_and_partner": [7, 12], "angle_between_their_shortest_lattice_vectors_deg": 10.9, "wire_strain_percent": 0, "partner_principal_strains_percent": [-2.2, -2.2], "wire_thickness_A": 15.2, "partner_thickness_A": 9.3, "wire_atoms_in_a_full_layer": 21, "wire_atoms_added_at_the_interface": 0, "wires_outer_layers": [{"atoms": 21, "spacing_from_the_partners_first_layer_A": 2.54}], "pairs_across_the_interface": {"Co-Ti": {"shortest_A": 2.64, "within_3.43_A": {"pairs_per_nm2": 22.2, "mean_A": 2.83}}, "Si-Ti": {"shortest_A": 2.46, "within_3.25_A": {"pairs_per_nm2": 37.4, "mean_A": 2.69}}}, "a_layer_of_the_wire": "It has 3 planes, over which its values are means. The outermost plane is 1.81 Å from the partner's first layer.", "work_of_separation_J_m2": 4.07, "work_of_parting_one_layer_within_the_wire_J_m2": 3.36, "partner": "Every layer of it has distorted, by 0.51 to 0.93 Å.", "doubts": ["Some of these results are doubtful; see the notes after them."], "found_by": "learned potentials' searches over translations and the number of the wire's formula units, with the lowest forms relaxed in r²SCAN. The orientation and termination were chosen, and the interface was kept sharp.", "notes_on_the_results": {"doubts": ["It has an electronic state 0.18 eV a cell below the one in which it was relaxed."]}}, "doubts": ["Some of these results are doubtful; see the notes after them."], "in_the_perfect_crystal": [{"form": "interstitial", "r²SCAN": {"nearest_site_of_the_clean_cell_A": 1.33, "guest_to_neighbours_A": {"Si": [1.65, 1.65], "Co": [1.98, 1.98]}, "guest_Voronoi_volume_A3": 10.4, "largest_move_of_the_host_A": 0.32, "guest_Bader_charge_e": -1.7}}], "at_the_interface": [{"form": "interstitial, 1.6 Å from the plane, towards the Ti", "such_places_per_nm2": 3.5, "r²SCAN": {"nearest_site_of_the_clean_cell_A": 1.34, "guest_to_neighbours_A": {"Ti": [2.1, 2.1, 2.12, 2.13, 2.14, 2.14]}, "guest_Voronoi_volume_A3": 9.6, "largest_move_of_the_host_A": 0.87, "segregation_energy_eV": -4.91}}, {"form": "interstitial, 1.3 Å from the plane, towards the Ti", "such_places_per_nm2": 3.5, "r²SCAN": {"nearest_site_of_the_clean_cell_A": 1.66, "guest_to_neighbours_A": {"Ti": [1.88, 1.89, 1.91, 1.96]}, "guest_Voronoi_volume_A3": 10.7, "largest_move_of_the_host_A": 0.61, "segregation_energy_eV": -3.95}}, {"form": "interstitial, 1.0 Å from the plane, towards the Ti", "such_places_per_nm2": 3.5, "r²SCAN": {"nearest_site_of_the_clean_cell_A": 1.88, "guest_to_neighbours_A": {"Ti": [1.99, 2.02, 2.06, 2.06, 2.15], "Si": [2.36]}, "guest_Voronoi_volume_A3": 9.6, "largest_move_of_the_host_A": 0.51, "segregation_energy_eV": -3.43}}, {"form": "interstitial, 1.1 Å from the plane, towards the Ti", "such_places_per_nm2": 3.5, "r²SCAN": {"nearest_site_of_the_clean_cell_A": 1.52, "guest_to_neighbours_A": {"Ti": [1.98, 2.01, 2.02, 2.09, 2.11], "Si": [2.4]}, "guest_Voronoi_volume_A3": 9.3, "largest_move_of_the_host_A": 0.67, "guest_Bader_charge_e": -1.45, "segregation_energy_eV": -3.01}}], "lowest_form": {"segregation_energy_eV": {"r²SCAN": -4.91, "PBEsol": -4.87, "RPBE": -4.43}, "agreement": "The methods agree on the sign. In r²SCAN, PBEsol and RPBE the interface binds the guest. They span 0.48 eV, or 10% of the largest."}, "cohesion": {"method": "The cell is parted between its two materials by 13 Å of vacuum, with a dipole correction, and relaxed. The change in the work of separation is the guest's energy on the faces less that in its lowest form at the interface (Rice and Wang's measure), so a positive one strengthens it and a negative one embrittles it. This is ideal brittle parting, with no plasticity, and it matters only as far as the guest gathers there. r²SCAN relaxed 6 of the potential's forms on the faces. The two materials stay joined at the cell's second interface.", "lab_check": "This sort missed its lab check, of the sign of a guest's effect on adhesion. With the guest in the lowest form that counted on either face, r²SCAN (in some cases r²SCAN+rVV10) had the right sign in 12 of 13 cases where it lowers a measured adhesion, and in 6 of 11 where it raises one (3 of 11 before we found values on oxides' faces unsound, and stopped counting them). With the guest kept on the wire's face those were 9 of 13 and 9 of 11. Most of the measurements are loose, and a bare face can be far more reactive than a real one.", "doubts": ["Some of these results are doubtful; see the notes after them."], "with_the_guest_on_the_face_of_the_wire": {"form": "added, 1.1 Å beyond the outermost plane of the face of CoSi2", "r²SCAN": {"guest_to_neighbours_A": {"Si": [1.61], "Co": [1.93]}, "largest_move_of_the_host_A": 0.21, "guest_Bader_charge_e": -1.38, "change_in_work_function_eV": 0.22, "segregation_energy_eV": -1.55}, "change_in_work_of_separation_eV_per_guest": {"r²SCAN": 3.36, "PBEsol": 3.27, "RPBE": 2.76}}, "with_the_guest_on_the_face_of_the_other_material": {"form": "added, 1.1 Å beyond the outermost plane of the face of Ti", "r²SCAN": {"guest_to_neighbours_A": {"Ti": [1.92, 1.92, 1.93]}, "largest_move_of_the_host_A": 0.22, "change_in_work_function_eV": 0.02, "segregation_energy_eV": -5.01}}, "notes_on_the_results": {"doubts": ["In r²SCAN, PBEsol and RPBE, on the faces, the cell without the guest is magnetic, and the guest can change its moments.", "The clean CoSi2 parts more easily within itself, so this isn't where the joint would break, and its own atoms may also gain by staying on the other face."]}}, "structure": {"about": "The lowest form at the interface, relaxed in r²SCAN, in Å, from the guest outwards. The interface is normal to z.", "cell": [[9.396, 3.255, 0.0], [-7.517, 6.51, 0.0], [0.0, 0.0, 24.549]], "atoms": "O 0.00 0.00 0.00; Ti -1.41 1.03 -1.16; Ti 1.34 -1.00 1.27; Ti 1.42 0.94 -1.25; Ti 0.33 1.56 1.41; Ti -0.10 -1.77 -1.20; Ti -1.57 -0.81 1.21; Co -0.01 0.09 -3.37; Si 1.89 -1.05 -2.66; Si -1.90 -0.88 -2.79; Ti -0.13 -3.36 1.29; Ti -2.54 1.99 1.71; Si -0.05 2.28 -2.86; Ti 0.68 3.53 -0.74; Ti 2.49 -2.70 -0.53; Ti -3.74 0.69 -0.32; Ti 3.81 -0.40 -0.61; Ti -1.06 0.84 3.68; Ti 3.50 2.03 0.23; Ti -0.16 -1.84 3.68; Ti 3.16 1.10 2.48; Ti -3.59 -1.92 -1.34; Ti -2.24 3.64 -0.57; Ti -0.63 4.05 1.72; Ti 1.75 0.13 4.11; Ti 2.06 3.70 1.71; Si -0.08 -2.09 -4.11; Si 1.86 1.22 -4.11; Si -1.98 1.23 -4.10; Co 1.70 -3.20 -3.11; Ti 4.20 -1.64 1.74; Co -2.01 -3.05 -3.21; Co 3.70 0.17 -3.17; Si -0.31 -4.20 -2.45; Si 3.63 2.29 -2.41; Co -3.84 0.20 -3.10; Co 1.81 3.37 -3.21; Ti -4.47 -0.14 2.26; Co -1.94 3.35 -3.20; Ti 2.56 -2.42 3.64; Si -3.83 2.34 -2.40; Ti -2.96 -1.25 4.04; Ti 0.79 2.95 4.19; Ti -2.01 -3.87 3.55; Si -0.08 0.14 -5.63; Ti -2.11 3.51 4.00; Si 3.68 -2.08 -4.01; Ti -5.17 2.29 1.66; Si -3.89 -1.99 -4.07; Ti 5.77 0.61 1.53; Ti -3.89 1.44 4.35; Si -0.09 4.52 -4.07; Si 5.57 -1.00 -2.53; Ti -1.06 -0.60 6.09; Ti -6.03 1.31 -1.14; Ti 4.64 -0.29 4.24; Ti 1.47 -1.82 6.09; Si 1.78 -3.13 -5.50; Ti 0.98 1.09 6.44; Si 3.67 0.15 -5.55; Ti 3.59 2.45 5.05; Si -1.98 -3.09 -5.56; Co -0.09 -2.04 -6.35; Co 1.80 1.25 -6.36; Si -3.87 0.16 -5.51; Co -1.99 1.24 -6.33; Si 1.79 3.41 -5.55; Ti -1.85 1.95 6.25; Si -1.98 3.41 -5.57; Ti -0.85 -3.40 6.09; Si -5.72 1.22 -4.03; Ti 7.20 -0.64 -0.42; Si 1.79 -0.93 -7.10; Si -1.97 -0.93 -7.10; Si -0.10 2.33 -7.10; Co 3.65 -2.02 -6.28; Co -3.86 -2.00 -6.31; Ti -3.34 -2.48 6.44; Co -0.10 4.50 -6.32; Ti 4.07 -2.41 6.25; Ti 3.54 0.28 7.04; Ti -3.91 0.14 7.04; Ti 1.81 3.52 7.04; Ti -6.85 1.89 3.98; Si -0.10 -4.20 -7.10; Si 3.67 2.34 -7.11; Si -3.86 2.34 -7.10; Si 1.62 -0.74 8.38; Co -5.73 1.24 -6.31; Si -0.22 2.45 8.32; Si -2.07 -1.01 8.38; Ti -5.61 2.07 6.44; Si -0.11 -2.00 -8.64; Si 1.77 1.27 -8.65; Si -2.00 1.26 -8.64; Si 5.53 -0.92 -7.09; Co -0.15 -1.94 8.92; Co -2.01 1.22 8.91; Co 1.71 1.41 9.01; Si 0.01 -4.08 8.38; Ti 6.73 -2.11 6.25; Si 3.61 2.40 8.41; Si -3.83 2.43 8.32; Si 3.64 -1.99 -8.61; Co 1.77 -0.90 -9.39; Co -2.00 -0.91 -9.39; Si -3.87 -1.99 -8.62; Co -0.12 2.36 -9.40; Co 3.52 -1.91 8.91; Si -0.15 0.24 9.83; Si 5.48 -0.94 8.32; Co -3.98 -2.01 9.01; Si -0.12 0.19 -10.16; Co -0.11 -4.17 -9.39; Co 3.65 2.36 -9.40; Si 1.74 -3.03 9.83; Co -3.87 2.36 -9.40; Si -5.75 1.26 -8.62; Si 3.55 0.22 9.86; Si -2.04 -3.03 9.83; Si -2.03 3.48 9.76; Si -3.87 0.18 9.86; Si 1.75 3.54 9.86; Co -5.69 1.28 9.01; Si 1.76 -3.07 -10.16; Si 3.64 0.19 -10.15; Si -2.00 -3.07 -10.16; Si 1.76 3.44 -10.16; Si -3.87 0.19 -10.16; Co 5.52 -0.91 -9.39; Si -2.00 3.45 -10.19; Si -0.14 -1.96 11.29; Si -2.01 1.29 11.29; Si 1.73 1.31 11.33; Si 7.40 -1.99 -8.63; Co 7.44 -1.88 8.91; Si 1.74 -0.89 -11.69; Si -2.00 -0.89 -11.68; Si -0.14 2.38 -11.70; Si 3.61 -1.96 11.29; Co -0.14 0.20 12.08; Si -3.90 -1.98 11.33; Si -0.13 -4.12 -11.69; Si 3.63 2.37 -11.69; Si -3.89 2.38 -11.70; Co 1.74 -3.04 12.09; Co 3.61 0.19 12.10; Co -2.01 -3.05 12.09; Co -2.02 3.47 12.02; Co -3.87 0.20 12.10; Co 1.74 3.48 12.10; Si -5.75 1.30 11.33; Si 5.50 -0.89 -11.69; Si 7.39 -1.95 11.29"}, "notes_on_the_results": {"doubts": ["In its lowest form at the interface the guest has slipped into or just under the first layer of the Ti, and deeper places there may be lower still.", "In r²SCAN, at the interface, the cell without the guest is magnetic, which may be an artefact."]}, "run_times": ["relaxations with the learned potential PET-MAD, which propose the guest's sites, 4 runs (96 to 153 atoms): 169 to 467 s each on 16 vCPUs (AMD EPYC).", "r²SCAN relaxation, 12 runs (96 to 154 atoms): 111 to 2,398 s each on 8 vCPUs (AMD EPYC, Intel Xeon).", "r²SCAN single point, with a search for lower electronic states, in the DFT code, 2 runs (96 to 97 atoms): 536 to 578 s each on 8 vCPUs (AMD EPYC).", "PBEsol stresses of the perfect crystal, for its lattice, in the DFT code (3 atoms): 6 s on 16 vCPUs (AMD EPYC).", "PBEsol single point, with a search for lower electronic states, in the DFT code, 2 runs (96 to 97 atoms): 272 to 289 s each on 8 vCPUs (AMD EPYC).", "RPBE stresses of the perfect crystal, for its lattice, in the DFT code (3 atoms): 6 s on 16 vCPUs (AMD EPYC).", "RPBE single point, with a search for lower electronic states, in the DFT code, 2 runs (96 to 97 atoms): 237 to 294 s each on 8 vCPUs (AMD EPYC).", "r²SCAN single point, with a search for lower electronic states, in the DFT code (153 atoms): 6,453 s on 16 vCPUs (Intel Xeon).", "r²SCAN single point, with a search for lower electronic states, in the DFT code, 8 runs (153 to 154 atoms): 71 to 208 s each on one H100.", "PBEsol single point, with a search for lower electronic states, in the DFT code, 6 runs (153 to 154 atoms): 30 to 60 s each on one H100.", "RPBE single point, with a search for lower electronic states, in the DFT code, 6 runs (153 to 154 atoms): 33 to 55 s each on one H100.", "r²SCAN relaxation, 8 runs (153 to 154 atoms): 32 to 59 s each on one H100."]}